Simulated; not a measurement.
{"formula": "InAm2SbO7", "space_group": "Imma", "property": "magnetic ordering temperature, exchange couplings and magnons", "method": {"name": "r²SCAN fit to collinear orders' energies, with a classical Monte Carlo", "program": "The DFT code and UppASD 6.0.2", "known_error": "Our tests had too few crystals with such spins to give its error."}, "notes": ["The couplings are from the energies of collinear orders, with the relaxed crystal held. 23 runs were made, in cells of up to 44 atoms. The k-meshes have 32 to 64 points.", "The Curie–Weiss temperature is much rougher than an ordering temperature, and can have the wrong sign where couplings compete.", "With the same couplings, quantum spins S would have mean-field and Curie–Weiss temperatures (S + 1)/S times as large as these classical ones.", "An element's sites are numbered as they come in the structure.", "The remaining notes are on the crystal's structure and ground state.", "Nearly all the compounds of Am from which the hull is built are copies of like elements' compounds, so a missing competing phase is likelier than usual.", "A partly filled 5f shell has several states in r²SCAN, and a calculation can end in one that is up to 0.1 eV per atom above the lowest, with another gap and another ranking of the magnetic orders. In our tests against measurement, r²SCAN bound trivalent americium too weakly, by about 0.8 eV for each Am atom, and tetravalent by 0.4. So it can make americium divalent where it really isn't.", "The ground state's moments on americium are the spins alone, without the orbital moments that spin–orbit coupling brings. In trivalent americium, the usual kind, the orbital moment cancels the spin, so americium may really have no moment.", "r²SCAN puts the filled 5f levels of americium too high and the empty ones too low, so the real gap may be much wider than r²SCAN's, as it was by 1.5 to 2 eV in our tests of three dioxides.", "The ground state's two gaps alone don't show whether spin–orbit coupling has inverted the bands.", "r²SCAN can choose the wrong magnetic order, or give one to a crystal that really has none."], "structure": {"cell": {"a": 7.402, "b": 7.589, "c": 10.595}, "sites": [["In", "4c", 0.25, 0.25, 0.25], ["Am", "4a", 0, 0, 0], ["Am", "4d", 0.25, 0.25, 0.75], ["Sb", "4b", 0, 0, 0.5], ["O", "4e", 0, 0.25, 0.1474], ["O", "4e", 0, 0.25, 0.565], ["O", "4e", 0, 0.25, 0.8721], ["O", "16j", 0.1974, 0.0287, 0.376]], "relaxed_in": "r²SCAN", "starting_structure": "a guess, made by putting other elements into another crystal's structure, with its cell estimated from like compounds, by learned potentials and a fit to DFT's volumes"}, "values": {"curie_temperature_K": null}, "ground_state": {"method": "r²SCAN", "program": "dft", "energy_above_hull_meV_per_atom": 0, "magnetic_order": "ferromagnetic"}, "notes_on_the_results": {"notes": ["Because of the f moments of Am, none of the figures below is given as a value.", "They are fitted to E = −Σ J e·e over pairs of unit vectors, so a positive J favours parallel spins. There are 13 couplings, out to 7.5 Å, which take in those of longer bonds. Of the couplings, 7 are too small to tell from none, and taken as none. The fit misses the energies by 0.06 meV per spin, where those energies span 14 meV per spin. The spins are Am1 6.0 and Am2 6.0 μB, by the orders' net moments. Spin–orbit coupling is left out, and the functional describes the f moments of Am badly, so what follows may be far from the truth.", "The chief couplings in meV, each with the first atom's number of such neighbours: Am2–Am2 +6.03 (2 at 3.70 Å), +0.16 (4 at 7.49 Å); Am1–Am2 +3.25 (4 at 3.75 Å), −0.06 (4 at 6.44 Å); Am1–Am1 +0.98 (2 at 3.79 Å), −0.05 (4 at 6.46 Å).", "All of one atom's couplings add up to: Am1 +14.6, Am2 +25.5 meV.", "In the model this order is stable against every small turn, so no spiral, canting or other order lies lower.", "In a classical Monte Carlo (UppASD) it orders at 51 K, against 82 K in mean field. The Curie–Weiss temperature is +77 K for these classical spins.", "Magnons, by UppASD's linear spin-wave theory without anisotropy: their band is 13 meV wide, and the stiffness D of ħω = Dq² is 15 meV Å², the geometric mean of three principal values that run from 11 to 21. That is an exchange stiffness A of 0.49 pJ/m."]}, "run_times": {"this_property": ["r²SCAN single point, 21 runs (spin-polarised): from 25 s (22 atoms, 4×4×4 k-mesh) to 3.0 min (44 atoms, 32 k-points) on 16 vCPUs, summing to 34 min.", "r²SCAN single point, 2 runs (22 atoms, 4×4×4 k-mesh, spin-polarised): 1.7 to 1.8 min each on 4 vCPUs (Intel Xeon).", "UppASD, classical Heisenberg Monte Carlo temperature scan with the model's ground state and spin waves (4 spins and 28 couplings per cell, supercells of some thousands of spins): 20 s on 16 vCPUs (Intel Xeon).", "Together these used 9.3 vCPU-hours."]}}